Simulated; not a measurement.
{"series": "Scattering at TiAl(111), with about 8 annealed adsorbed atoms on each nm²", "what_changes": "the element", "about": "These values are gathered from the members' own records, and the series may have further members that aren't given here. A pair of members is compared in the methods that have both. The methods disagree on it if two put it in opposite orders, each by more than any stated margin, and it's otherwise too close to tell if one is within that margin. Signs are counted likewise. A percentage is null where the mean size is within the margin. Agreement between methods doesn't show that they're right.", "quantities": [{"quantity": "drift_lost", "methods_and_checks": ["Plane-wave PAW DFT in the DFT code gave the probabilities with which the face reflects each Bloch state at the Fermi level of a half-infinite crystal into each other one. Boltzmann's equation then gave what that costs a current along the face, with the crystal's own band velocities and one mean free path for all states. Nothing is fitted. Structures were relaxed in r²SCAN (with rVV10 under a sheet), in cells about 1 nm wide, but for steps and ordered layers. A learned potential first relaxed any defects and roughness, and annealed or melted any cover that was laid at random, which may have ordered. All methods share those structures. Faces and their endings were chosen by their geometry, and not by their energies. drift_lost is 0 for a face that keeps every electron's velocity along it, and 1 for a diffuse one, and it passes 1 where electrons are turned back. One minus it is the specularity that gives a thick film the same resistivity under Fuchs' boundary condition on this crystal's own Fermi surface. That isn't the one that the free-electron formula would fit, nor the share that keeps its wavevector. The added resistivity times the thickness is for one such face on a film that is much thicker than the mean free path, and doesn't depend on that path. Both are means over the current's directions in the face, unless one is named. A point defect's cross-section is the rise in drift_lost over the flat bare face's, times the area for each defect. The atoms are frozen. Left out are roughness on scales beyond the cell, any conduction by surface states or by a covering layer itself, collisions while an electron lingers at the face, and a thin film's own quantised bands. This method missed its lab check. The main method differed from 14 measured rises in resistivity of thin single-crystal films, of 6 elemental metals, by a factor of 1.8 on average (all too low), with a guessed roughness or cover and the other face diffuse. In the one magnet it was over fourfold too low. It differed from 12 measured effects of covering or roughening a face by a factor of 2.0 on average, and on differences between one metal's covers did hardly better than predicting none. Nearly all of those measurements are from one laboratory. No compound has a firm check. Earlier calculations of scattering at faces missed too. For adsorbates in eight small cells, a cutoff of 570 eV, a thicker slab and a denser self-consistent mesh each moved drift_lost by at most 1.5%, four times the summed k-points by at most 3% (but one bare face's by 7%), and a deeper and finer relaxation by at most 6%. Cells 1.5 times as wide moved it by at most 3% for four rough faces and by +13% for an oxidised one, and raised four lone adsorbates' cross-sections by 0 to 23%. A smearing of 0.2 eV can itself change a face's reflections. Quantum wave packets, in tight-binding models fitted to DFT, were run on wide unrelaxed films 4 to 10 nm thick, with a lifetime of 15 fs. Their rise over the bulk's resistivity was the following multiple of this model's for the same finite film: 1.07 to 1.4 for rough Cu(111) and Cu(100), 1.4 to 1.6 for rough Rh(111), 1.6 to 2.4 for rough Mo(100), 0.8 to 0.9 for flat Cu(111), 1.2 to 1.3 for flat Rh(111), and 1.6 to 1.9 for flat Mo(100). On flat Cu(100) they gave a rise of 2 to 4%, where this model gives under 0.5%."], "members": [{"member": "flat and bare", "r²SCAN": 0.826, "PBEsol": 0.845, "LAK": 0.808}, {"member": "about 8 O atoms on each nm², laid at random and annealed", "r²SCAN": 0.837, "PBEsol": 0.846, "LAK": 0.835}], "agreement": {"margin": 0.02, "all methods": {"on_each_member's_sign": {"agree": 2, "disagree": 0}, "on_each_pair's_order": {"agree": 0, "disagree": 0, "too_close_to_tell": 1}}, "PBEsol against r²SCAN": {"on_each_member's_sign": {"agree": 2, "disagree": 0}, "on_each_pair's_order": {"agree": 0, "disagree": 0, "too_close_to_tell": 1}, "mean_difference": 0.014, "mean_absolute_difference_as_percent_of_the_mean_size": 1.7, "mean_absolute_difference_in_changes_between_members_as_percent_of_their_mean_size": null}, "LAK against r²SCAN": {"on_each_member's_sign": {"agree": 2, "disagree": 0}, "on_each_pair's_order": {"agree": 0, "disagree": 0, "too_close_to_tell": 1}, "mean_difference": -0.01, "mean_absolute_difference_as_percent_of_the_mean_size": 1.2, "mean_absolute_difference_in_changes_between_members_as_percent_of_their_mean_size": null}}}]}